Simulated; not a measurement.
{"formula": "Ba2LaNbO6", "space_group": "C2/m", "property": "point defect", "of": {"defect": "Ba on La's site"}, "method": {"name": "HSE06 supercell at one k-point, with the atoms held where r²SCAN left them after a search in PBEsol, and corrected for its size", "program": "VASP 6.6.1, with our DFT code for the band gap and the permittivities, and pydefect 0.10.1 for the correction"}, "notes": ["Charges from +1 to −1 were calculated, in a supercell of 60 atoms whose images lie 10.5 Å apart. There, at one mean-value k-point, away from Γ, VASP relaxed ten defect structures with PBEsol, and then, with r²SCAN, the best at each charge that the defect held. A relaxation stops, often at its first step in the second functional, once it is predicted to gain under 4 meV more in the first or 8 meV in the second, and that gain is counted. One that runs out of steps may have up to 50 meV left. The size correction (after Kumagai and Oba) uses a static permittivity of 35 to 61 by axis.", "This Ba has no valence electron left to give once the defect's charge is −1, so at +1 the further holes are on the host's atoms. Only the nearest neighbours are listed, so longer bonds may be left out.", "In such a compound of Nb, HSE06's gap may be too wide as well as too narrow, and the levels' depths err with it.", "The remaining notes are on the crystal's structure and ground state.", "In a wide-gap oxide of Ti, V, Nb, Ta, Mo or W, the gap in r²SCAN is typically 0 to 15% below the measured edge of absorption, by our tests."], "caution": "Some of these results are doubtful; see the notes after them.", "structure": {"cell": {"a": 10.529, "b": 6.092, "c": 6.171, "beta": 125.13}, "sites": [["Ba", "4i", 0.2478, 0, 0.7407], ["La", "2a", 0, 0, 0], ["Nb", "2d", 0, 0.5, 0.5], ["O", "4i", 0.2738, 0, 0.2012], ["O", "8j", 0.0402, 0.2687, 0.3152]], "relaxed_in": "r²SCAN", "starting_structure": "a measured one from the Crystallography Open Database"}, "values": {"host_band_gap_eV": 4.58, "stable_charges": null, "transition_levels": [{"charges": "+1/-1", "above_valence_band_eV": null, "below_conduction_band_eV": null}]}, "ground_state": {"method": "r²SCAN", "program": "our DFT code", "energy_above_hull_meV_per_atom": 0, "magnetic_order": "none"}, "notes_on_the_results": {"notes": ["VASP then ran HSE06 on four of the defect's structures and on the perfect cell, with the atoms held. Those are the states that were stable in r²SCAN or might become so, and the hybrid hasn't tested any other charge. The valence-band top is the perfect cell's highest level, moved by r²SCAN's step from its k-point to the true top, and the gap of 4.6 eV is HSE06's by our DFT code.", "The study in r²SCAN has these doubts. At a charge of +1, but for the move of the valence-band top to HSE06's, holes are bound hardly more deeply than in the perfect crystal, if at all, and may lie on the host. So that charge isn't counted. Whether a charge more positive than −1 is stable isn't known, since that turns on an energy that this method can't give. The hybrid ran only on its structures, so a level beside a charge of +1 isn't settled here either.", "As the Fermi level rises through the gap, the defect's charge seems to go from +1 to −1. (+1/−1) isn't settled, and came out 1.13 eV above the valence-band top and 3.45 eV below the conduction-band bottom. It takes more than one electron at once (negative U), and there the charge 0 lies 0.36 eV higher.", "Counting from the valence-band top, the study from r²SCAN's energies, in the same gap, has (+1/−1) at 1.06 eV. Not all of that study's levels are settled.", "At a charge of −1, it has 6 O at 2.52 to 2.54 Å, where La had 6 O at 2.39 Å. At a charge of +1, it has 6 O at 2.50 to 2.61 Å, where La had 6 O at 2.39 Å, and one O atom has moved 1.3 Å off its site, and two O have formed a bond of 1.48 Å."], "on_the_method": {"known_error": "This sort of defect wasn't checked systematically, but donors' levels deeper than 0.1 eV were 0.3 eV from measured ones on average, and anion vacancies' 0.5 eV."}}, "run_times": {"this_property": ["Our DFT code, r²SCAN single point (10 atoms, 60 k-points): 10 s on 4 vCPUs (Intel Xeon).", "Our DFT code, HSE06 single point with band energies (10 atoms, 3×3×3 k-mesh, bands at 6 k-points): 24 s on 16 vCPUs (AMD EPYC).", "Our DFT code, r²SCAN single point with band energies (10 atoms, 5×5×5 k-mesh, bands at 4 k-points): 19 s on 4 vCPUs (Intel Xeon).", "Our DFT code, r²SCAN DFPT Γ-point phonons, permittivity and Born charges with their ground state (10 atoms, 60 k-points, further k-points of its own for the field's response): 18 s on 16 vCPUs (AMD EPYC).", "pydefect, finite-size charge corrections, 14 runs: 2 to 3 s each on 4 vCPUs, summing to 30 s.", "Its runs, timed or not, include those on the perfect crystal, and the semilocal search for the defect's structures."]}}